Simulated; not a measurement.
{"formula": "Cu2HgO4", "space_group": "I4_1/a", "property": "Seebeck coefficient against doping and temperature", "of": {"carriers": "electrons"}, "method": {"name": "Boltzmann equation at a constant relaxation time, on r²SCAN's bands with spin–orbit coupling", "program": "The DFT code and BoltzTraP2 26.3.1", "known_error": "In our tests on 18 doped crystals with gaps under 1 eV in r²SCAN, it missed 76 measured coefficients by 24 μV/K in the median, and nine in ten by under 100."}, "notes": ["BoltzTraP2 interpolated the bands from 103 k-points that symmetry leaves distinct, and misses further points near the edges by about 1 meV.", "The undoped values hang on the gap, and the coefficient above all on the assumption that electrons and holes have the same relaxation time. At 300 K they hold only for a perfect crystal, since a real one's defects can outnumber so few carriers.", "Each mass is that of one parabolic band with as many electrons and the same conductivity or Seebeck coefficient. Those are of the electrons alone, and count the undoped crystal's own among them.", "The values without an axis are for grains of all orientations side by side.", "While one sign of carrier conducts, the coefficient depends on how the relaxation time changes with energy, and not on its length. The second set of values has scattering in proportion to the density of states, which in doped crystals missed measurements by more, nearly always falling short, and sometimes had the wrong sign.", "The highest power factor is sought among the dopings of 10¹⁷ to 10²¹ per cm³ that give the coefficient the carriers' own sign, and leave the Fermi level within 0.5 eV of the gap.", "Doping only moves the Fermi level in the static crystal's bands, which is crude at 10²¹ per cm³. Phonon drag and polarons are left out, and whether the crystal can be so doped or so heated isn't calculated."], "caution": "Some of these results are doubtful; see the notes after them.", "structure": {"origin_choice": 2, "cell": {"a": 5.762, "c": 9.348}, "sites": [["Cu", "8c", 0, 0, 0], ["Hg", "4b", 0, 0.25, 0.625], ["O", "16f", 0.1367, 0.0211, 0.824]], "relaxed_in": "r²SCAN", "starting_structure": "a calculated one, made by putting other elements into a structure from the Materials Project or the Crystallography Open Database and relaxing it with the learned potential PET-OMat"}, "values": {"net_doping_per_cm3": [1e+18, 1e+19, 1e+20, 1e+21], "seebeck_coefficient_microvolt_per_K": {"300 K": [-592, -395, -208, -63], "600 K": [-308, -391, -287, -111], "900 K": [-229, -241, -278, -142]}, "seebeck_coefficient_with_scattering_by_density_of_states_microvolt_per_K": {"300 K": [-528, -332, -155, -47], "600 K": [-399, -392, -245, -83], "900 K": [-298, -297, -264, -108]}, "seebeck_coefficient_by_axis_microvolt_per_K": {"a": {"300 K": [-595, -398, -210, -60], "600 K": [-370, -414, -287, -108], "900 K": [-271, -278, -287, -138]}, "c": {"300 K": [-576, -380, -194, -74], "600 K": [-92, -295, -289, -128], "900 K": [-85, -109, -240, -158]}}, "conductivity_over_relaxation_time_1e18_per_ohm_m_s": {"300 K": [0.02, 0.2, 1.9, 16], "600 K": [0.15, 0.24, 1.7, 15], "900 K": [1.1, 1.1, 2.0, 14]}, "conductivity_over_relaxation_time_by_axis_1e18_per_ohm_m_s": {"a": {"300 K": [0.024, 0.24, 2.3, 20], "600 K": [0.17, 0.29, 2.1, 19], "900 K": [1.2, 1.3, 2.4, 17]}, "c": {"300 K": [0.011, 0.11, 0.99, 7.7], "600 K": [0.1, 0.14, 0.87, 8.0], "900 K": [0.71, 0.73, 1.1, 7.9]}}, "undoped_seebeck_coefficient_microvolt_per_K": {"300 K": -425, "600 K": -289, "900 K": -228}, "undoped_seebeck_coefficient_with_scattering_by_density_of_states_microvolt_per_K": {"300 K": -617, "600 K": -396, "900 K": -298}, "undoped_seebeck_coefficient_by_axis_microvolt_per_K": {"a": {"300 K": -560, "600 K": -358, "900 K": -270}, "c": {"300 K": -30, "600 K": -60, "900 K": -82}}, "undoped_conductivity_over_relaxation_time_1e18_per_ohm_m_s": {"300 K": 0.00068, "600 K": 0.14, "900 K": 1.0}, "undoped_conductivity_over_relaxation_time_by_axis_1e18_per_ohm_m_s": {"a": {"300 K": 0.00076, "600 K": 0.16, "900 K": 1.2}, "c": {"300 K": 0.00051, "600 K": 0.098, "900 K": 0.71}}, "undoped_carriers_of_each_sign_per_cm3": {"300 K": 2.5e+16, "600 K": 6.7e+18, "900 K": 5.6e+19}, "fermi_level_above_the_conduction_band_bottom_eV": {"300 K": [-0.11, -0.05, 0.02, 0.15], "600 K": [-0.18, -0.15, -0.04, 0.13], "900 K": [-0.16, -0.16, -0.1, 0.11]}, "conductivity_mass_in_electron_masses": {"300 K": [1.4, 1.4, 1.5, 1.8], "600 K": [1.7, 1.7, 1.7, 1.9], "900 K": [1.8, 1.8, 1.9, 2.0]}, "seebeck_mass_in_electron_masses": {"300 K": [2.1, 2.2, 2.2, 2.1], "600 K": [2.2, 2.2, 2.2, 2.0], "900 K": [2.0, 2.0, 2.0, 1.9]}, "highest_power_factor_over_relaxation_time_1e10_W_per_m_K2_s": {"300 K": 9.0, "600 K": 20, "900 K": 29}, "doping_at_that_power_factor_per_cm3": {"300 K": 2e+20, "600 K": 5e+20, "900 K": 7e+20}, "seebeck_coefficient_at_that_power_factor_microvolt_per_K": {"300 K": -147, "600 K": -157, "900 K": -168}, "gap_of_these_bands_eV": 0.44}, "ground_state": {"method": "r²SCAN", "program": "dft", "energy_above_hull_meV_per_atom": 0, "magnetic_order": "none"}, "notes_on_the_results": {"notes": ["The undoped crystal's own electrons and holes change the coefficient by 10 μV/K or more up to 10¹⁹ per cm³ at 600 K and up to 10²⁰ at 900 K, and the second set's often at heavier doping and lower temperature too. Those values hang on the gap, and on giving electrons and holes the same relaxation time. r²SCAN usually makes a gap too narrow. HSE06 gives these bands a gap of 1.58 eV.", "The bands have a gap of 0.44 eV, against a gap of 0.46 eV without spin–orbit coupling.", "Within 0.3 eV of their bottom, the conduction bands have minima at a point near k = (0, 0, 0.48) (2 valleys). Here k is in the reciprocal axes of the conventional cell. Valleys with a barrier of under 15 meV between them count as one.", "The remaining notes are on the crystal's structure and ground state.", "Learned potentials relaxed some other structures of this formula and put them higher, and DFT didn't calculate them, so one may still be lower.", "In r²SCAN, a gap as narrow as this crystal's is often half the real one, or less."]}, "run_times": {"this_property": ["r²SCAN+SOC single point with band energies, 2 runs (14 atoms, 5×5×5 k-mesh): 15 s (bands at 39 k-points) and 23 s (bands at 96 k-points) on 16 vCPUs (AMD EPYC).", "BoltzTraP2, band interpolation and Boltzmann transport (14 atoms, 11 bands, 103 irreducible k-points): 3 s on 4 vCPUs (AMD EPYC).", "BoltzTraP2, band interpolation and search for valleys (14 atoms, 11 bands, 103 irreducible k-points): 2 s on 4 vCPUs (AMD EPYC).", "Together these used 10 vCPU-minutes."]}}